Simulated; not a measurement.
{"formula": "Si(NH3)2F4", "space_group": "P2_1/c", "property": "Bader charges", "method": {"name": "r²SCAN+rVV10, with Bader's analysis of the density", "program": "our DFT code", "known_error": "In our tests on over 100 crystals, our DFT code's and VASP's mean charges of an element differed by 0.01 e in the median, and by about 0.3 e at most, in perchlorates, where our DFT code's match a calculation with all the electrons."}, "notes": ["A Bader charge is not an oxidation state: in a salt it's usually smaller, and in an alloy it also counts how the atoms share the space.", "Our own script averages the atoms' charges, and gives any maximum of the density on a bond between two like atoms of a non-metal or metalloid to those atoms.", "The remaining notes are on the crystal's structure and ground state.", "In a crystal of molecules, the gap in r²SCAN+rVV10 was typically 35 to 45% narrower than by G₀W₀ in our tests."], "structure": {"cell": {"a": 4.963, "b": 7.276, "c": 6.227, "beta": 97.62}, "sites": [["Si", "2a", 0, 0, 0], ["N", "4e", 0.2415, 0.0401, 0.2579], ["H", "4e", 0.2071, 0.5577, 0.8688], ["H", "4e", 0.2175, 0.1673, 0.3216], ["H", "4e", 0.4382, 0.0265, 0.2281], ["F", "4e", 0.1152, 0.7173, 0.4976], ["F", "4e", 0.2422, 0.0691, 0.8502]], "relaxed_in": "r²SCAN+rVV10", "starting_structure": "a calculated one from the Materials Project"}, "values": {"mean_charges_e": {"Si": 3.36, "N": -1.37, "H": 0.48, "F": -0.87}, "mean_basin_volumes_Å3": {"Si": 2.5, "N": 14.8, "H": 2.9, "F": 15.0}}, "ground_state": {"method": "r²SCAN+rVV10", "program": "our DFT code", "energy_above_hull_meV_per_atom": 0, "magnetic_order": "none"}, "run_times": {"this_property": ["Our DFT code, r²SCAN+rVV10 single point with Bader charges (26 atoms, 168 k-points): 15 s on 16 vCPUs (AMD EPYC)."]}}